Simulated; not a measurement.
{"formula": "CoVI6", "space_group": "C2/m", "property": "relaxed structure and formation energy", "method": {"name": "r²SCAN+U+rVV10 (U = 2.3 eV on Co and 1 eV on V)", "program": "dft", "known_error": "On oxides and halides with a U in our tests, it missed measured formation enthalpies by 0.03 eV per atom and volumes by 2% on average. Its competing phases and elements may have used any of our builds. Put on one zero, their energies agreed within 0.13 meV per atom in nine of ten, but about one magnetic run in fifty ended in another state."}, "notes": ["A learned potential took the relaxation's first steps, and DFT finished it. No distortion of lower symmetry was looked for, except any that an order of spins or orbitals brings, so the crystal may be unstable against one.", "The values with spin–orbit coupling rest on a further run, with no atom moved and the spins started along c. All the others leave it out.", "The hull is built from a list of measured and predicted phases of these elements, in the same method. Most of those were relaxed by a learned potential and then loosely by DFT, which in a few left the potential's cell as it was.", "The energies of the metals with a U, and of O₂, F₂ and Cl₂, each have a shift that is fitted to measured formation enthalpies.", "The states at the Fermi level are averaged over about 0.1 eV.", "A label such as I1 counts that element's sites, in the structure's order.", "The formation energy is relative to Co's fitted energy, V's fitted energy and solid I₂.", "Our list of phases has no other structure of this formula, so none was compared.", "r²SCAN+U+rVV10 can choose the wrong magnetic order, or give one to a crystal that really has none."], "caution": "Some of these results are doubtful; see the notes after them.", "values": {"formation_energy_eV_per_atom": -0.304, "energy_above_hull_meV_per_atom": 92, "band_gap_eV": 0.0, "states_at_fermi_level_per_eV_per_atom": 0.76, "unenhanced_sommerfeld_coefficient_mJ_per_K2_per_mol_of_atoms": 1.79, "density_g_per_cm3": 5.3, "volume_Å3_per_atom": 34.12, "magnetic_order": "ferromagnetic", "kind_of_order_is_decided_in_this_method": true, "net_moment_μB_per_formula_unit": 4.09, "formation_energy_with_spin_orbit_eV_per_atom": -0.309, "band_gap_with_spin_orbit_eV": 0.0, "states_at_fermi_level_with_spin_orbit_per_eV_per_atom": 0.69, "dimensions_of_bonding": 1, "is_polar": false, "nearest_neighbours_Å": {"V–I": 2.75, "Co–I": 2.77}, "neighbours": {"Co": "6 I (4 at 2.77 and 2 at 2.80 Å) [CoI₆ octahedron, angles 86 to 94°]", "V": "6 I (4 at 2.75 and 2 at 2.77 Å) [VI₆ octahedron]", "I1": "1 V at 2.77 Å and 1 Co at 2.80 Å (V–I–Co 74°)", "I2": "1 V at 2.75 Å and 1 Co at 2.77 Å (V–I–Co 75°)"}, "shortest_distances_of_other_pairs_Å": {"Co–V": 3.35}, "lowest_mixture_of_other_formulas": [{"formula": "VI3", "space_group": "P-1", "share_of_atoms": 0.5, "formation_energy_eV_per_atom": -0.585, "structure_is_by_analogy": true}, {"formula": "CoI2", "space_group": "P-3m1", "share_of_atoms": 0.375, "formation_energy_eV_per_atom": -0.276, "structure_is_from": "the Materials Project"}, {"formula": "I2", "share_of_atoms": 0.125}], "energy_above_that_mixture_meV_per_atom": 92}, "structure": {"cell": {"a": 6.918, "b": 11.766, "c": 6.707, "beta": 90.29}, "sites": [["Co", "2a", 0, 0, 0], ["V", "2c", 0, 0, 0.5], ["I", "4i", 0.321, 0, 0.7475], ["I", "8j", 0.1559, 0.1622, 0.2527]], "relaxed_in": "r²SCAN+U+rVV10 (U = 2.3 eV on Co and 1 eV on V)", "before_relaxation": {"source": "a calculated one from the Alexandria database", "space_group": "C2/m", "cell": {"a": 9.113, "b": 12.166, "c": 6.343, "beta": 104.31}, "sites": [["Co", "2a", 0, 0, 0], ["V", "2c", 0, 0, 0.5], ["I", "4i", 0.244, 0, 0.8506], ["I", "8j", 0.1213, 0.1543, 0.2802]]}}, "notes_on_the_results": {"notes": ["The crystal's relaxation moved far from the starting structure.", "Through its 6 I, Co shares faces with 2 V. Through its 6 I, V shares faces with 2 Co.", "The strongest bonds, judged by their lengths, form chains, and the shortest contact between those is I–I at 3.98 Å.", "Occupations of the d shells' natural orbitals, out of 1 for each spin, with U = 2.3 eV on Co and 1 eV on V: Co, majority 1.00 × 3, 0.99, 0.98 and minority 0.99 × 2, 0.21, 0.19, 0.04; V, majority 0.99, 0.92, 0.39, 0.37, 0.23 and minority 0.26, 0.25, 0.08, 0.06 × 2.", "The electrons with a U may settle in several states, and this is the lowest that a search found in this cell.", "The crystal comes out as a metal with its U, which suits insulators: a U favours moments, and an order of charges or orbitals that would open a gap can be missed."]}, "run_times": {"relaxation_and_ground_state": ["The learned potential PET-OMat, first guess at the structure, which DFT may not use (8 atoms): 9 s on 4 vCPUs (AMD EPYC).", "r²SCAN+U+rVV10 single point, 30 runs (8 atoms): from 7 s (48 k-points, light settings) to 62 s (32 k-points, spin-polarised) on 4 vCPUs, summing to 14 min.", "r²SCAN+U+rVV10 single point, 22 runs (spin-polarised): from 9 s (8 atoms, 72 k-points, light settings) to 13 min (32 atoms, 16 k-points, light settings) on 16 vCPUs (Intel Xeon), summing to 23 min.", "r²SCAN+U+rVV10 search for the lowest filling of the orbitals, 3 runs (8 atoms, spin-polarised, light settings): from 70 s to 8.3 min (both of those: 12 k-points) on 4 vCPUs (Intel Xeon), summing to 14 min.", "r²SCAN+U+rVV10 relaxation, 12 runs (spin-polarised): from 37 s (8 atoms, 64 k-points, 5 steps) to 4.4 min (16 atoms, 72 k-points, 9 steps) on 16 vCPUs, summing to 19 min.", "r²SCAN+U+rVV10 single point with band energies, 2 runs (8 atoms, 300 k-points, spin-polarised): 32 s (bands at 29 k-points) and 59 s (bands at 244 k-points) on 16 vCPUs (Intel Xeon).", "r²SCAN+U+rVV10 single point with density of states (8 atoms, 80 k-points, 640-point k-mesh for the density of states, spin-polarised): 34 s on 16 vCPUs (Intel Xeon).", "r²SCAN+U+rVV10+SOC single point with density of states (8 atoms, 80 k-points, 640-point k-mesh for the density of states): 1.9 min on 16 vCPUs (Intel Xeon).", "Together these used 14 vCPU-hours."]}}